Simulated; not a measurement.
{"material": "amorphous Ge₁₅Se₇₅Te₁₀", "nominal_atomic_percent": {"Ge": 15.0, "Se": 75.0, "Te": 10.0}, "how_its_cells_were_made": "A learned potential (a NEP) cooled 6 melts of about 100 atoms (starting temperature 1200 K) at 0.7 K/ps, under 0.3 GPa, and another, PET-MAD, annealed them. VASP, in r²SCAN+rVV10 without spin, then relaxed each glass's atoms and volume at 0 K. The melts were cooled under a load, which was chosen to bring six trial glasses near their measured densities. So fast a quench leaves more disorder than a real glass has, and the composition may really crystallise or unmix.", "cell": "Number 1 of 6. One cell's values scatter about the glass's.", "atoms_in_the_cell": {"Ge": 15, "Se": 75, "Te": 10}, "structure": {"method": "A learned potential's quench, last relaxed in r²SCAN+rVV10 by our DFT code.", "cubic_cell_side_angstrom": 14.63, "positions_angstrom": {"Ge": [[2.04, 3.52, 0.69], [10.14, 2.75, 8.27], [6.26, 13.86, 10.46], [13.21, 13.93, 14.32], [0.3, 12.55, 5.93], [9.25, 9.22, 9.07], [1.41, 8.54, 10.61], [2.52, 5.35, 10.04], [2.73, 10.65, 13.07], [3.4, 0.18, 6.18], [10.18, 7.5, 0.0], [6.89, 3.92, 4.54], [8.33, 9.77, 1.04], [1.31, 14.27, 12.96], [12.44, 0.21, 7.02]], "Se": [[11.89, 4.97, 12.72], [13.73, 2.09, 7.64], [13.53, 7.06, 4.0], [4.3, 4.54, 11.39], [1.71, 3.62, 8.65], [4.73, 12.99, 8.85], [8.15, 8.4, 13.75], [6.45, 13.05, 6.05], [7.11, 8.83, 10.07], [6.61, 9.23, 2.65], [4.7, 3.57, 3.94], [1.91, 5.79, 5.43], [8.76, 2.33, 13.82], [13.42, 7.18, 1.63], [11.0, 10.12, 10.48], [0.83, 6.34, 11.36], [3.43, 0.32, 8.57], [7.82, 8.98, 6.18], [7.63, 6.22, 4.56], [6.45, 6.93, 2.55], [1.59, 8.31, 8.26], [8.97, 2.14, 10.28], [3.56, 9.25, 11.34], [0.67, 3.14, 13.38], [8.25, 14.52, 9.21], [8.37, 4.62, 13.89], [7.23, 6.73, 11.09], [12.12, 1.26, 0.52], [10.2, 0.95, 6.69], [2.05, 1.99, 5.47], [14.38, 10.0, 11.5], [9.67, 12.73, 9.87], [8.58, 10.85, 7.47], [8.51, 3.11, 3.0], [0.32, 12.81, 8.28], [10.24, 7.49, 7.72], [5.53, 0.47, 5.16], [0.61, 9.79, 13.71], [3.56, 6.99, 8.63], [13.72, 14.17, 12.01], [12.64, 9.7, 8.78], [8.77, 4.51, 7.37], [0.76, 13.86, 0.61], [13.36, 14.06, 4.96], [4.25, 10.33, 0.25], [12.02, 3.88, 9.15], [11.7, 3.56, 4.57], [5.59, 8.76, 6.97], [5.35, 1.06, 11.61], [2.88, 8.74, 1.35], [12.06, 11.89, 0.13], [7.72, 12.16, 4.27], [10.53, 9.09, 1.72], [12.55, 12.17, 2.4], [9.9, 12.68, 4.82], [12.62, 13.1, 8.65], [9.68, 5.43, 1.08], [11.93, 7.32, 12.99], [4.04, 8.99, 5.23], [8.04, 12.08, 0.61], [14.32, 10.38, 5.06], [7.11, 2.92, 6.71], [6.63, 11.92, 11.76], [13.78, 3.05, 5.43], [3.77, 5.14, 0.31], [2.75, 12.72, 11.91], [10.45, 14.39, 3.14], [12.39, 7.38, 8.73], [2.39, 7.03, 14.44], [3.05, 1.54, 1.47], [2.54, 12.85, 5.16], [0.57, 3.97, 2.49], [14.62, 10.93, 2.82], [3.67, 6.86, 4.27], [2.27, 1.74, 12.35]], "Te": [[10.22, 4.94, 10.75], [11.32, 6.11, 4.72], [11.04, 1.7, 12.83], [3.37, 3.95, 6.53], [13.18, 4.67, 1.15], [8.14, 0.61, 2.59], [5.8, 14.51, 13.88], [5.48, 2.0, 0.9], [8.98, 12.37, 12.71], [6.11, 4.93, 9.65]]}}, "density": {"method": "The volume that VASP's r²SCAN+rVV10 gave after the learned potential's quench.", "known_error": "It was about 4% under the measured density in 32 chalcogenide glasses and films.", "g_per_cm3": 4.4}, "thermal_conductivity": {"method": "Calculated by the harmonic theory of Allen and Feldman, in r²SCAN+rVV10 without spin, by our plane-wave PAW DFT code. That relaxed the cell's atoms again at its volume, to 0.003 eV/Å, and found its force constants by perturbation theory, at 300 eV and Γ. They were interpolated to 4×4×4 wavevectors, with the long-ranged forces of the Born charges. A mode's diffusivity sums its couplings to the others by the heat flux, and we gave that sum's delta function a Gaussian's standard deviation of 0.36 meV, which is four spacings of the lower half of the modes. The modes have Bose–Einstein statistics, and the structure is frozen at every temperature. Anharmonicity, the long free paths of sound waves, any electrons' heat and a film's interfaces are left out.", "known_error": "It usually reads low, and it failed its check on changes. For about 35 chalcogenide glasses and films at room temperature, it gave a median of about 0.75 of the measured value, and 0.6 to 1.15 for eight in ten. Most bulk selenides read about 0.7, as did Ge₂Sb₂Te₅, the best-measured film, while one laboratory's films and two Te-rich glasses mostly read high. It followed the changes among bulk Ge–Ga–Se glasses, but among like tellurides it did worse than assuming none. Other temperatures are unchecked, and many such glasses soften or crystallise below 600 K.", "at_300_k_w_per_m_k": 0.13, "along_x_y_and_z_at_300_k_w_per_m_k": [0.122, 0.144, 0.123], "by_temperature_w_per_m_k": {"100 K": 0.119, "150 K": 0.125, "200 K": 0.128, "250 K": 0.129, "300 K": 0.13, "400 K": 0.13, "500 K": 0.131, "600 K": 0.131}}, "dielectric_response": {"method": "Perturbation theory in r²SCAN+rVV10 by our DFT code, on one shifted k-point, with the ions' part from the harmonic modes at Γ. One soft mode can dominate that part in a cell.", "known_error": "These weren't checked against measurements, and defect levels in a quenched cell's gap can inflate them. In 99 chalcogenide cells the electronic constant was a median 6% above that of a method in VASP, and the static one 9%.", "electronic_dielectric_constant": 7.7, "static_dielectric_constant": 11.6, "mean_born_charges_e": {"Ge": 2.46, "Se": -0.61, "Te": 0.91}}, "run_times": ["r²SCAN+rVV10 relaxation, perturbation theory with a field and Allen–Feldman sums in our DFT code (100 atoms): 1,731 s on 16 vCPUs (Intel Xeon)."]}